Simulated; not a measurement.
{"formula": "K3PaSe8", "space_group": "I-42m", "property": "refractive index and optical absorption", "method": {"name": "r²SCAN+rVV10 by independent particles, moved to HSE06's gap, without excitons, local fields, phonons or spin–orbit coupling", "program": "dft", "known_error": "In our tests on 54 crystals with direct gaps over 1.2 eV, it missed the refractive index measured below the gap by 3% on average, while Abbe numbers were about a quarter too high, and absorption near the edge was often only half the measured."}, "notes": ["The onsets share the error of HSE06's gap. In our three tests on gaps that end in an empty f level, HSE06 without spin–orbit coupling lay 0 to 1.1 eV above the measured optical gap.", "Coordinates of k are in the reciprocal axes of the conventional cell.", "The remaining notes are on the crystal's structure and ground state.", "Few compounds of Pa have been made, so a missing competing phase is likelier than usual.", "The gap in r²SCAN+rVV10 is typically 20 to 30% too narrow, by our tests.", "With spin–orbit coupling a gap in r²SCAN+rVV10 is usually too narrow, so it needn't be nearer the real one than the gap without."], "caution": "Some of these results are doubtful; see the notes after them.", "values": {"refractive_index_at_long_wavelengths": 2.41, "electronic_permittivity": 5.8, "refractive_index_at_589_nm": 2.79, "refractive_index_at_589_nm_by_polarisation": {"across c": 2.61, "along c": 3.12}, "birefringence_at_long_wavelengths": 0.442, "birefringence_at_589_nm": 0.504, "abbe_number": null, "onset_of_direct_absorption_at_1_per_μm_eV": 2.22, "onset_above_band_gap_eV": 0.12, "onset_of_direct_absorption_at_10_per_μm_eV": 2.38, "direct_absorption_at_589_nm_per_μm": 0, "efficiency_of_an_ideal_solar_cell_0.5_μm_thick_by_direct_absorption_percent": 17.2}, "structure": {"cell": {"a": 8.638, "c": 9.974}, "sites": [["K", "2a", 0, 0, 0], ["K", "4d", 0, 0.5, 0.25], ["Pa", "2b", 0, 0, 0.5], ["Se", "8i", 0.146, 0.146, 0.2804], ["Se", "8i", 0.2334, 0.2334, 0.4942]], "relaxed_in": "r²SCAN+rVV10", "starting_structure": "a guess, made by putting other elements into another crystal's structure, and relaxing or resizing it with learned potentials"}, "ground_state": {"method": "r²SCAN+rVV10", "program": "dft", "energy_above_hull_meV_per_atom": 2, "magnetic_order": "none"}, "notes_on_the_results": {"notes": ["Every transition is moved up by 0.72 eV, which makes the least direct gap 2.17 eV, as in HSE06. The band gap in HSE06 is 2.10 eV, and without phonons nothing is absorbed between the two.", "The transition across r²SCAN+rVV10's least direct gap, at the zone-boundary point k = (0.5, 0.5, 0), is forbidden or nearly so: its Kane energy 2|p|²/m is under 0.01 eV. The first transition at that point whose mean Kane energy is 1 eV or more lies 1.58 eV higher.", "The polarisations' onsets lie close together: their spread, from where one reaches 1 per μm to where all do, is 0.03 eV.", "Up to 9 eV, the mean ε₂, smoothed by 0.1 eV, has peaks of 3.1 at 2.5 eV, 6.1 at 3.6 eV, 6.4 at 4.6 eV and 6.7 at 7.5 eV.", "The mean index rises by 0.1034 from 656 to 486 nm, for an Abbe number of 17.4, which doesn't count, since the crystal absorbs at or near those wavelengths.", "Sunlight (AM1.5G) offers 12.4 mA/cm² above the band gap of 2.10 eV, of which a film 500 nm thick on a mirror, with no reflection at its front, absorbs 10.4 by direct transitions. With only the radiative loss of a perfect absorber with that gap, a film's efficiency would be 17.2%.", "Local fields, which are strong in a molecule or a molecular ion, would lower the index most along its bonds, and can halve the birefringence. If p, d or f levels of Pa form a band edge, spin–orbit coupling mixes them, which can brighten a weak or forbidden transition, though not one that parity forbids. r²SCAN+rVV10 misplaces the f levels of Pa, so the transitions from or to them are unreliable.", "Spin–orbit coupling, which is left out, narrows the least direct gap by 0.15 eV, and may move the onsets by as much. The absorption at 589 nm could then be much stronger."]}, "run_times": {"this_property": ["HSE06 single point with band energies (12 atoms, 75 k-points, bands at 5 k-points): 3.5 min on 16 vCPUs (Intel Xeon).", "r²SCAN+rVV10 single point with independent-particle optics (12 atoms, 75 k-points, 161 bands, k·p interpolation between the k-points): 1.7 min on 4 vCPUs (Intel Xeon).", "r²SCAN+rVV10 single point with independent-particle optics (12 atoms, 75 k-points, 1 k-point for the optics, 32 empty bands): 76 s on 4 vCPUs (Intel Xeon).", "Together these used 68 vCPU-minutes."]}}